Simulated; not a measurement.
{"material": "amorphous SiO₂/largely crystalline HfO₂ with an oxide layer of 75% Ge and 25% Pm", "family": "dipole layers between amorphous silica and largely crystalline hafnia", "design": {"dopant": "Ge", "codopant": "Pm", "share": 25}, "added_cations_1e14_per_cm2": {"Ge": 5.44, "Pm": 1.81}, "method": "Learned potentials made this structure. NEP89 quenched the two films, and PET-MAD relaxed them, and then, with every mass set to 25 u, melted the middle of the stack at 5000 K, held it at 3200 K for 4.5 ps, cooled it to 1400 K in 9 ps and then to 100 K, and relaxed it. r²SCAN in our DFT code at 500 eV (PAW, Γ point, dipole correction) then relaxed it for up to 12 steps, towards 0.12 eV/Å. Atoms tagged 0 stayed where the potentials put them, and those tagged 2 moved as one body. The undoped stacks' and crystalline oxides' values were calculated beforehand in our DFT code, with the same PAW files. A threshold shift is the vacuum step of a blank, which is the same stack with a layer of HfO₂, less this stack's. The learned potential is poor for open 4f shells, so it melted La in place of Pm, and only the DFT relaxation tells the two apart. There Pm is trivalent, with its 4f electrons held in the core, so their levels are left out of the gap.", "check_against_measurements": "This method missed its check: for six elements, differences between mean shifts were 0.32 V off, where 0.25 was allowed and predicting no change gives 0.44. That supports a large change's direction, and not its size. The other quantities are unchecked. No measured shift was compared for Ge. No measured shift was compared for Pm.", "limits": "There is no silicon channel, gate metal or fixed charge, and the layer was put at the interface by hand. The potentials have no explicit long-range electrostatics. PET-MAD's energies favour large dipoles more than r²SCAN's do, so it probably exaggerates differences between layers. The slab's free faces can set its gap. The melt's height is fixed by an assumed volume for each oxide, which the added thickness mostly repeats.", "note": "This is one small glass. Its step scatters from glass to glass by 0.6 to 1.2 V, depending on the layer, so only the mean of many is a prediction. A state's shares are as our DFT code divides it among the atoms, and another division would give other shares.", "caution": "Some of these results are doubtful; see the notes after them.", "zero_of_the_shifts": "The blank only adds HfO₂ to HfO₂, which should shift nothing, yet its vacuum step lies 0.26 ± 0.05 V from that of the stack with no layer, for an unknown cause. So the zero of these shifts is unsure by about that much, and those from the blank were mostly more negative than the measured ones. This layer's mean shift is negative from the blank and positive from the stack with no layer, so the calculation doesn't show which way it moves a threshold.", "threshold_shift_of_all_cells_V": {"mean": -0.128, "standard_error": 0.075, "cells": 126, "mean_from_the_stack_with_no_layer": 0.147}, "r2SCAN": {"vacuum_step_hafnia_less_silica_eV": 0.533, "slab_gap_eV": 3.443, "highest_filled_state_shares": {"O": 0.95, "Si": 0.0, "Hf": 0.05, "Ge": 0.0, "Pm": 0.0}, "lowest_empty_state_shares": {"O": 0.61, "Si": 0.33, "Hf": 0.05, "Ge": 0.01, "Pm": 0.0}, "threshold_shift_V": -2.21, "largest_force_left_eV_per_angstrom": 0.073, "dopants": {"Ge": {"effective_coordination_number": 4.07, "oxygen_bond_angstrom": 1.765, "share_of_its_oxygens_on_Si": 0.1, "share_of_its_oxygens_on_Hf": 0.62}, "Pm": {"effective_coordination_number": 4.71, "oxygen_bond_angstrom": 2.323, "share_of_its_oxygens_on_Si": 0.1, "share_of_its_oxygens_on_Hf": 0.7}}, "Si_O_Si_bridges": 43, "oxygens_on_one_Si": 9, "O_O_bonds": 0}, "structure_from_the_learned_potentials": {"cell_angstrom": [10.5, 10.5, 29.0], "elements": "O O O O Si O O Si Si Si O O Si O O O O Si Si O O O O O Si Si O Si O O O O O Si Si Si O Si Si Si Si O O O O O O Si O O O O O O O O O O Si Si Si O O Si O O Si O O O Si O O O Hf O O Hf O O O Hf O O Hf O Hf Hf O O O O Hf Hf Hf O O O Hf Hf O O O O O O O Hf Hf Hf Hf O O Hf Hf O O O O Hf O O Hf Hf O Hf O Hf O O O Hf O O O O O O Hf O O O O O O O Ge O O O O Ge O Pm Ge O Pm O O O Ge O O Ge Ge O O", "tags": "01001011111001110110111010011010100000000111001001101010000100000110111021211212122221222112111221122222221111111222111112112112121212122222121111111111111111111111111", "positions_angstrom": [[6.782, 2.084, 7.376], [6.572, 8.677, 9.755], [2.41, 1.189, 8.174], [6.141, 0.869, 5.137], [7.229, 6.011, 11.968], [6.708, 7.78, 6.405], [7.359, 8.775, 14.992], [9.719, 9.948, 11.256], [0.482, 4.984, 9.5], [4.317, 6.579, 11.445], [2.71, 3.57, 11.987], [4.824, 8.987, 5.258], [7.979, 6.825, 6.823], [4.918, 2.195, 11.744], [4.498, 6.108, 9.886], [9.201, 8.637, 10.402], [10.348, 5.186, 8.059], [2.864, 0.265, 9.479], [7.997, 7.837, 9.675], [9.706, 1.882, 7.779], [0.796, 10.025, 11.656], [5.585, 5.892, 12.2], [7.641, 6.423, 10.418], [5.014, 4.557, 7.574], [6.248, 1.378, 11.396], [10.426, 5.354, 6.443], [1.465, 5.712, 5.991], [8.031, 3.241, 13.195], [2.074, 9.372, 9.239], [2.702, 5.34, 8.269], [0.417, 3.578, 10.177], [10.083, 3.88, 5.887], [9.582, 2.857, 13.35], [9.359, 0.531, 8.613], [7.016, 2.098, 5.764], [4.957, 0.007, 5.865], [5.346, 5.989, 5.315], [6.513, 0.741, 8.234], [1.21, 9.049, 7.897], [5.143, 7.518, 5.925], [9.977, 2.309, 6.233], [4.342, 10.155, 9.803], [8.891, 9.926, 12.63], [7.389, 2.016, 12.307], [9.336, 6.486, 5.948], [7.905, 10.429, 8.252], [2.639, 1.374, 10.646], [2.366, 6.455, 7.142], [0.948, 1.643, 5.898], [2.812, 6.467, 12.024], [6.393, 1.316, 9.766], [7.331, 5.355, 7.013], [7.852, 7.136, 12.906], [8.602, 1.874, 5.424], [3.968, 3.508, 9.673], [1.222, 7.476, 7.687], [6.362, 3.542, 5.364], [3.753, 7.246, 6.788], [2.174, 0.802, 6.578], [1.159, 6.325, 12.096], [5.979, 4.816, 6.293], [10.334, 9.829, 8.172], [5.356, 10.391, 7.463], [4.13, 4.898, 8.89], [1.809, 9.721, 6.55], [0.759, 6.227, 10.436], [3.577, 2.682, 11.025], [3.577, 0.885, 5.757], [9.486, 0.729, 10.228], [4.327, 0.282, 18.91], [5.4, 9.308, 10.68], [8.545, 7.534, 8.143], [7.64, 5.563, 22.037], [2.218, 1.679, 20.23], [2.388, 6.682, 22.333], [0.139, 9.164, 18.679], [2.802, 4.065, 19.755], [9.39, 1.431, 22.334], [7.707, 1.505, 18.137], [7.638, 8.09, 21.844], [5.062, 4.243, 15.627], [4.138, 4.099, 23.433], [4.13, 2.842, 21.85], [5.888, 8.055, 23.796], [2.388, 1.434, 22.335], [4.67, 8.17, 11.559], [5.89, 6.681, 22.328], [4.137, 9.348, 23.431], [2.391, 5.248, 23.863], [9.106, 3.994, 19.597], [0.585, 5.312, 18.835], [0.635, 8.089, 21.847], [7.616, 7.783, 19.616], [0.786, 3.263, 19.786], [4.178, 5.564, 19.745], [5.891, 5.247, 23.857], [0.636, 2.84, 21.852], [4.151, 2.653, 17.736], [9.186, 8.326, 13.777], [5.889, 1.432, 22.333], [9.389, 2.804, 23.805], [2.386, 8.056, 23.803], [5.888, 10.496, 23.86], [2.389, 10.498, 23.861], [4.138, 0.317, 22.041], [7.638, 2.839, 21.849], [6.75, 8.551, 17.716], [0.749, 7.273, 19.427], [7.359, 3.015, 19.591], [9.298, 5.021, 17.865], [4.048, 2.316, 19.696], [0.288, 7.472, 12.783], [2.197, 3.777, 15.985], [0.638, 9.344, 23.432], [7.639, 9.344, 23.43], [9.389, 10.494, 23.861], [3.18, 9.916, 13.42], [3.803, 5.614, 17.659], [5.905, 6.763, 20.117], [6.35, 0.063, 18.342], [9.43, 1.64, 20.294], [7.639, 0.314, 22.043], [0.776, 3.093, 12.198], [0.476, 9.157, 16.51], [9.388, 8.053, 23.799], [9.576, 0.481, 18.712], [0.702, 4.945, 12.775], [7.64, 4.098, 23.43], [7.918, 9.776, 19.47], [9.387, 5.247, 23.859], [9.796, 0.238, 16.702], [0.639, 4.096, 23.436], [7.317, 4.156, 17.623], [5.887, 2.807, 23.801], [5.52, 4.008, 19.779], [0.639, 0.313, 22.042], [0.64, 5.562, 22.043], [2.387, 2.806, 23.806], [9.39, 6.68, 22.33], [4.13, 8.092, 21.847], [9.386, 6.976, 20.224], [4.137, 5.565, 22.042], [0.5, 9.539, 14.474], [5.151, 10.335, 16.51], [2.52, 6.761, 20.19], [3.83, 8.342, 18.079], [1.535, 10.342, 13.255], [2.187, 10.291, 16.682], [7.841, 4.556, 12.259], [6.018, 10.3, 11.832], [6.016, 1.469, 20.124], [3.184, 7.162, 16.946], [1.46, 7.395, 17.328], [0.385, 2.387, 15.764], [6.762, 4.474, 15.956], [9.747, 4.233, 16.212], [5.051, 9.066, 14.308], [7.031, 6.19, 15.679], [9.492, 7.855, 15.82], [8.444, 6.85, 17.914], [3.686, 10.011, 17.464], [7.384, 3.438, 14.67], [0.361, 2.159, 18.214], [3.719, 3.948, 16.681], [7.707, 7.694, 16.391], [3.71, 7.524, 15.371], [1.326, 1.581, 13.484]]}, "structure_after_r2SCAN": {"cell_angstrom": [10.5, 10.5, 29.0], "elements": "O O O O Si O O Si Si Si O O Si O O O O Si Si O O O O O Si Si O Si O O O O O Si Si Si O Si Si Si Si O O O O O O Si O O O O O O O O O O Si Si Si O O Si O O Si O O O Si O O O Hf O O Hf O O O Hf O O Hf O Hf Hf O O O O Hf Hf Hf O O O Hf Hf O O O O O O O Hf Hf Hf Hf O O Hf Hf O O O O Hf O O Hf Hf O Hf O Hf O O O Hf O O O O O O Hf O O O O O O O Ge O O O O Ge O Pm Ge O Pm O O O Ge O O Ge Ge O O", "tags": "01001011111001110110111010011010100000000111001001101010000100000110111021211212122221222112111221122222221111111222111112112112121212122222121111111111111111111111111", "positions_angstrom": [[6.782, 2.084, 7.376], [6.558, 8.668, 9.739], [2.41, 1.189, 8.174], [6.141, 0.869, 5.137], [7.254, 5.931, 11.862], [6.708, 7.78, 6.405], [7.26, 8.729, 14.739], [9.715, 9.962, 11.209], [0.449, 4.95, 9.504], [4.345, 6.535, 11.432], [2.727, 3.572, 11.977], [4.824, 8.987, 5.258], [7.979, 6.825, 6.823], [4.945, 2.198, 11.745], [4.505, 6.131, 9.847], [9.18, 8.643, 10.373], [10.348, 5.186, 8.059], [2.866, 0.258, 9.486], [7.982, 7.83, 9.662], [9.706, 1.882, 7.779], [0.8, 10.045, 11.546], [5.618, 5.798, 12.12], [7.625, 6.376, 10.31], [5.014, 4.557, 7.574], [6.248, 1.344, 11.383], [10.426, 5.354, 6.443], [1.465, 5.712, 5.991], [8.049, 3.2, 13.09], [2.088, 9.365, 9.22], [2.702, 5.34, 8.269], [0.387, 3.538, 10.164], [10.083, 3.88, 5.887], [9.597, 2.832, 13.304], [9.359, 0.531, 8.613], [7.016, 2.098, 5.764], [4.957, 0.007, 5.865], [5.346, 5.989, 5.315], [6.513, 0.741, 8.234], [1.21, 9.049, 7.897], [5.143, 7.518, 5.925], [9.977, 2.309, 6.233], [4.331, 10.118, 9.814], [8.885, 9.956, 12.57], [7.448, 1.952, 12.216], [9.336, 6.486, 5.948], [7.905, 10.429, 8.252], [2.661, 1.384, 10.634], [2.366, 6.455, 7.142], [0.948, 1.643, 5.898], [2.835, 6.424, 11.986], [6.354, 1.296, 9.751], [7.331, 5.355, 7.013], [7.924, 7.05, 12.758], [8.602, 1.874, 5.424], [3.987, 3.508, 9.672], [1.222, 7.476, 7.687], [6.362, 3.542, 5.364], [3.753, 7.246, 6.788], [2.174, 0.802, 6.578], [1.181, 6.305, 12.056], [5.979, 4.816, 6.293], [10.334, 9.829, 8.172], [5.356, 10.391, 7.463], [4.13, 4.898, 8.89], [1.809, 9.721, 6.55], [0.789, 6.198, 10.394], [3.604, 2.683, 11.029], [3.577, 0.885, 5.757], [9.463, 0.756, 10.211], [4.25, 0.267, 18.677], [5.391, 9.274, 10.688], [8.545, 7.534, 8.143], [7.562, 5.55, 21.758], [2.136, 1.667, 19.945], [2.31, 6.669, 22.054], [0.037, 9.165, 18.426], [2.726, 4.058, 19.477], [9.312, 1.417, 22.056], [7.631, 1.495, 17.859], [7.56, 8.076, 21.566], [4.983, 4.234, 15.358], [4.06, 4.085, 23.154], [4.052, 2.828, 21.571], [5.81, 8.041, 23.517], [2.31, 1.42, 22.056], [4.717, 8.118, 11.583], [5.812, 6.667, 22.049], [4.06, 9.334, 23.152], [2.313, 5.235, 23.584], [9.032, 3.972, 19.342], [0.501, 5.309, 18.573], [0.557, 8.075, 21.568], [7.534, 7.774, 19.356], [0.722, 3.265, 19.526], [4.106, 5.557, 19.478], [5.814, 5.233, 23.578], [0.558, 2.826, 21.573], [4.073, 2.646, 17.464], [9.168, 8.306, 13.643], [5.811, 1.418, 22.054], [9.311, 2.79, 23.526], [2.308, 8.042, 23.524], [5.81, 10.482, 23.581], [2.312, 10.484, 23.582], [4.06, 0.303, 21.762], [7.56, 2.826, 21.57], [6.66, 8.546, 17.46], [0.672, 7.258, 19.173], [7.278, 3.019, 19.34], [9.216, 5.003, 17.615], [3.964, 2.311, 19.426], [0.298, 7.465, 12.673], [2.12, 3.722, 15.681], [0.56, 9.331, 23.153], [7.561, 9.33, 23.151], [9.311, 10.48, 23.583], [3.216, 9.969, 13.188], [3.707, 5.585, 17.375], [5.831, 6.753, 19.838], [6.283, 0.076, 18.105], [9.361, 1.62, 20.02], [7.561, 0.301, 21.764], [0.797, 3.082, 12.176], [0.428, 9.167, 16.321], [9.31, 8.039, 23.52], [9.485, 0.491, 18.436], [0.695, 4.933, 12.728], [7.562, 4.084, 23.151], [7.837, 9.774, 19.202], [9.31, 5.233, 23.58], [9.77, 0.278, 16.424], [0.561, 4.082, 23.157], [7.222, 4.145, 17.397], [5.81, 2.793, 23.522], [5.439, 4.0, 19.518], [0.561, 0.299, 21.763], [0.563, 5.548, 21.764], [2.309, 2.792, 23.528], [9.313, 6.667, 22.051], [4.052, 8.078, 21.568], [9.303, 6.966, 19.948], [4.06, 5.552, 21.763], [0.525, 9.47, 14.296], [5.058, 10.326, 16.258], [2.437, 6.74, 19.915], [3.754, 8.317, 17.82], [1.561, 10.331, 13.144], [2.126, 10.307, 16.459], [7.888, 4.475, 12.092], [6.009, 10.276, 11.826], [5.949, 1.461, 19.845], [3.112, 7.14, 16.681], [1.393, 7.383, 17.067], [0.302, 2.381, 15.604], [6.67, 4.463, 15.741], [9.654, 4.219, 15.965], [4.988, 9.121, 14.244], [6.962, 6.163, 15.433], [9.409, 7.886, 15.649], [8.342, 6.82, 17.661], [3.612, 9.993, 17.248], [7.306, 3.39, 14.5], [0.28, 2.176, 17.943], [3.629, 3.926, 16.396], [7.604, 7.672, 16.162], [3.674, 7.538, 15.122], [1.306, 1.553, 13.444]]}, "notes_on_the_results": {"known_limit": "Where our DFT code holds a lanthanide's 4f shell in the core, it uses pslibrary's PAW files with an added f projector. That projector was set by agreement with VASP, so a repeat in VASP isn't wholly independent. "}, "run_times": ["melt and quench of 2 cells with the learned potential PET-MAD, 64 runs (167 atoms): 2,065 to 4,726 s each on 4 vCPUs (AMD EPYC, Intel Xeon).", "r²SCAN relaxation in our DFT code, 127 runs (167 atoms): 105 to 1,175 s each on 16 vCPUs (AMD EPYC, Intel Xeon).", "HSE06 single point in our DFT code, 4 runs (167 atoms): 451 to 855 s each on 16 vCPUs (AMD EPYC)."]}